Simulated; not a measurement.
{"material": "TaNi₃ on BeTe(110)", "family": "metallic compounds on III–V and II–VI semiconductors", "design": {"semiconductor": "BeTe", "face": "(110)", "contact": "TaNi3"}, "name": "TaNi₃ on BeTe(110)", "semiconductor": "BeTe", "semiconductor_face": "(110)", "contact": "TaNi3", "contact_structure": "relaxed from COD 1522612", "contact_space_group": "I4/mmm", "spin": "none, so any magnetic order is left out", "terminating_element": null, "segregated_element": null, "method": "Periodic cells of alternating semiconductor and contact, each with two interfaces and its own orientation of the contact, which takes the strain. The learned potential PET-MAD chose each cell's endings and arrangement. Our DFT code then relaxed all but the semiconductor's middle in r²SCAN (PAW, 480 eV). A barrier joins r²SCAN's Fermi level to the bulk's HSE06 band edges through the electrostatic potential in that middle, with spin–orbit coupling in the valence edge. It and the interface energy are means of the cell's two interfaces. The interface energy is against the bulk semiconductor and the strained contact, whose strain energy is the learned potential's, at the chemical potentials given, which are in the middle of any range that is left free, and against the pure element for any added atoms. That with no reservoir has each cell at the potentials that favour it least, of those that the two crystals allow. A relaxation has settled once its forces are under 0.12 eV/Å and the next step promises under 0.03 eV, or once they are under 0.35 eV/Å and two steps have gained under 0.03 eV.", "check_against_measurements": {"summary": "This method failed its comparison with measurements on such contacts. Against 47 published barriers of cleanly laid contacts on III–V crystals, nearly all pure metals and two on an antimony-covered face, it was 0.30 eV off (root mean square), and 0.19 eV too low on average. The difference between two contacts on one crystal was 0.22 eV off, which is worse than the 0.17 eV of predicting none, though the difference between two semiconductors under one metal did beat that. These compounds, the ordered alloys and interface energies are unchecked. So these values are this method's, and aren't known to be a real contact's.", "properties": {}}, "notes": ["with one cell, the barrier is that of the arrangement found, and another search could give a different one", "every interface is clean and at 0 K; the search lets the outer 3 to 4 Å of each crystal mix, which for a reactive metal can take up most or all of the contact, as that may be only 11 Å thick", "the search is short and can miss the lowest arrangement, and the barriers have no image lowering or band bending", "the k-mesh is shifted to leave out the zone's centre, so states at a band's very edge aren't sampled; a negative barrier means that the Fermi level lies in the band, and its size is rough", "VASP supplied the band edges' small steps from the k-mesh to the true extrema, and the spin–orbit shift", "the comparison with measurements above has no II–VI crystal; in a separate one, electron barriers on ZnS, ZnTe and CdTe were nearly 0.4 eV too low"], "caution": "Some of these results are doubtful; see the notes after them.", "electron_barrier_eV": 1.47, "hole_barrier_eV": 0.94, "hse06_band_gap_eV": 2.41, "interface_energy_J_per_m2": 1.16, "interface_energy_with_no_reservoir_J_per_m2": 1.73, "values_are": "means over the cells", "cells_without_a_result": 0, "barrier_standard_error_eV": 0.14, "barrier_standard_error_is": "from the 0.14 eV by which such a contact's cells usually scatter", "chemical_potentials_against_the_elements_eV": {"Be": -0.47, "Te": -0.47, "Ta": -0.68, "Ni": -0.23}, "cells": [{"contact_face": "(101)", "contact_strains_percent": [4.8, -2.9], "area_angstrom2": 45.3, "formula": "Be26Ni40Ta12Te31", "electron_barrier_eV": 1.47, "hole_barrier_eV": 0.94, "interface_energy_J_per_m2": 1.16, "rough_electron_barriers_at_the_semiconductors_upper_and_lower_faces_from_the_field_in_its_middle_eV": [1.35, 1.58], "k_mesh": [4, 4, 1], "largest_force_eV_per_angstrom": 0.069, "relaxation_settled": true, "thickest_mixed_layer_angstrom": 0.0, "contact_atoms": 52, "contact_atoms_over_3.6_angstrom_from_the_semiconductors": 34, "structure_from_the_learned_potential": {"lattice_angstrom": [[4.002, 5.66, 0.0], [-4.002, 5.66, 0.0], [1.256, -1.223, 44.438]], "species": ["Ni", "Ni", "Ni", "Ta", "Ta", "Ta", "Ni", "Ni", "Ni", "Ni", "Ni", "Ni", "Ni", "Te", "Te", "Te", "Te", "Be", "Be", "Te", "Be", "Be", "Te", "Be", "Be", "Te", "Te", "Te", "Te", "Be", "Be", "Te", "Te", "Be", "Be", "Te", "Te", "Be", "Be", "Te", "Te", "Be", "Be", "Te", "Te", "Be", "Be", "Te", "Te", "Be", "Be", "Te", "Te", "Be", "Be", "Te", "Te", "Be", "Be", "Be", "Be", "Te", "Te", "Be", "Be", "Te", "Te", "Te", "Te", "Te", "Ni", "Ni", "Ni", "Ni", "Ni", "Ni", "Ta", "Ta", "Ta", "Ni", "Ni", "Ni", "Ni", "Ni", "Ni", "Ni", "Ni", "Ni", "Ta", "Ta", "Ta", "Ni", "Ni", "Ni", "Ni", "Ni", "Ni", "Ni", "Ni", "Ni", "Ta", "Ta", "Ta", "Ni", "Ni", "Ni", "Ni", "Ni", "Ni"], "cartesian_positions_angstrom": [[-0.749, 7.508, -17.349], [-0.751, 3.798, -17.328], [3.242, 5.643, -17.287], [0.841, 1.884, -16.56], [0.834, 9.462, -16.487], [0.866, 5.61, -16.446], [2.473, 7.626, -15.846], [2.44, 3.719, -15.741], [-1.554, 5.605, -15.716], [0.076, 7.54, -15.016], [0.024, 3.758, -14.897], [0.044, 11.326, -14.745], [-2.308, 3.703, -14.113], [-2.173, 7.433, -13.964], [1.959, 6.751, -13.646], [0.021, 9.95, -12.145], [-0.062, 4.271, -12.109], [2.004, 8.537, -11.849], [1.975, 2.982, -11.805], [-1.99, 7.089, -9.978], [0.034, 11.334, -10.048], [-0.016, 5.666, -10.032], [2.003, 7.046, -9.957], [2.001, 8.488, -7.98], [-1.997, 8.504, -7.98], [0.01, 9.912, -8.035], [-0.004, 4.243, -8.025], [-2.001, 7.075, -6.004], [2.001, 7.075, -6.004], [-4.002, 5.66, -6.004], [0.0, 5.66, -6.004], [0.0, 9.905, -4.002], [0.0, 4.245, -4.002], [-2.001, 8.49, -4.002], [-2.001, 2.83, -4.002], [-2.001, 7.075, -2.001], [2.001, 7.075, -2.001], [0.0, 0.0, -2.001], [0.0, 5.66, -2.001], [0.0, 9.905, 0.0], [0.0, 4.245, 0.0], [2.001, 2.83, 0.0], [-2.001, 2.83, 0.0], [-2.001, 7.075, 2.001], [2.001, 7.075, 2.001], [-4.002, 5.66, 2.001], [0.0, 5.66, 2.001], [0.0, 9.905, 4.002], [0.0, 4.245, 4.002], [2.001, 2.83, 4.002], [-2.001, 2.83, 4.002], [-2.001, 7.075, 6.004], [2.001, 7.075, 6.004], [-4.002, 5.66, 6.004], [0.0, 5.66, 6.004], [-0.007, 9.916, 8.018], [-0.005, 4.252, 8.019], [1.993, 8.498, 7.988], [-2.007, 8.496, 7.989], [-0.017, 11.309, 10.066], [-0.012, 5.651, 10.067], [1.988, 7.074, 10.002], [-2.015, 7.068, 10.0], [-2.019, 3.236, 11.524], [1.985, 3.22, 11.528], [-0.01, 4.34, 12.158], [-0.022, 10.004, 12.159], [-2.103, 8.209, 15.659], [1.899, 6.321, 15.657], [-2.104, 4.435, 15.683], [-0.472, 2.544, 16.671], [-0.472, 6.326, 16.676], [-0.477, 10.094, 16.673], [1.154, 4.433, 17.505], [-2.845, 6.318, 17.508], [1.158, 8.206, 17.508], [-1.22, 8.206, 18.346], [2.783, 6.318, 18.345], [-1.215, 4.432, 18.357], [0.373, 2.544, 19.116], [0.373, 10.092, 19.114], [0.374, 6.32, 19.117], [1.975, 4.432, 19.908], [-2.026, 6.32, 19.911], [1.976, 8.205, 19.91], [3.605, 6.317, 20.732], [-0.395, 4.43, 20.74], [-0.397, 8.204, 20.733], [1.208, 6.318, 21.529], [-2.796, 4.431, 21.526], [-2.795, 8.205, 21.53], [-1.187, 10.09, 22.32], [-1.187, 2.544, 22.32], [-1.187, 6.317, 22.32], [-3.57, 6.319, 23.121], [0.439, 4.43, 23.133], [0.436, 8.207, 23.127], [2.055, 6.314, 23.927], [-1.947, 4.43, 23.924], [-1.945, 8.204, 23.93], [-0.336, 6.315, 24.719], [-0.338, 10.094, 24.728], [-0.342, 2.542, 24.724], [1.286, 4.427, 25.552], [1.272, 8.204, 25.528], [-2.735, 6.317, 25.513], [2.885, 6.317, 26.312], [-1.113, 4.431, 26.321], [-1.101, 8.21, 26.327]]}, "structure_relaxed_in_r2scan": {"lattice_angstrom": [[4.002, 5.66, 0.0], [-4.002, 5.66, 0.0], [1.327, -1.241, 44.46]], "species": ["Ni", "Ni", "Ni", "Ta", "Ta", "Ta", "Ni", "Ni", "Ni", "Ni", "Ni", "Ni", "Ni", "Te", "Te", "Te", "Te", "Be", "Be", "Te", "Be", "Be", "Te", "Be", "Be", "Te", "Te", "Te", "Te", "Be", "Be", "Te", "Te", "Be", "Be", "Te", "Te", "Be", "Be", "Te", "Te", "Be", "Be", "Te", "Te", "Be", "Be", "Te", "Te", "Be", "Be", "Te", "Te", "Be", "Be", "Te", "Te", "Be", "Be", "Be", "Be", "Te", "Te", "Be", "Be", "Te", "Te", "Te", "Te", "Te", "Ni", "Ni", "Ni", "Ni", "Ni", "Ni", "Ta", "Ta", "Ta", "Ni", "Ni", "Ni", "Ni", "Ni", "Ni", "Ni", "Ni", "Ni", "Ta", "Ta", "Ta", "Ni", "Ni", "Ni", "Ni", "Ni", "Ni", "Ni", "Ni", "Ni", "Ta", "Ta", "Ta", "Ni", "Ni", "Ni", "Ni", "Ni", "Ni"], "cartesian_positions_angstrom": [[-0.772, 7.52, -17.382], [-0.763, 3.814, -17.366], [3.222, 5.668, -17.342], [0.82, 1.902, -16.613], [0.83, 9.489, -16.53], [0.868, 5.624, -16.484], [2.441, 7.646, -15.866], [2.456, 3.73, -15.77], [-1.549, 5.639, -15.745], [0.082, 7.561, -15.047], [0.042, 3.777, -14.942], [0.054, 11.399, -14.876], [-2.332, 3.725, -14.13], [-2.163, 7.509, -14.001], [1.943, 6.74, -13.669], [0.066, 9.915, -12.069], [-0.067, 4.238, -12.017], [2.013, 8.489, -11.83], [1.989, 2.989, -11.796], [-1.98, 7.091, -9.964], [0.049, 11.328, -10.032], [-0.02, 5.646, -10.005], [2.005, 7.018, -9.941], [2.005, 8.48, -7.986], [-1.996, 8.505, -7.983], [0.016, 9.905, -8.014], [-0.007, 4.239, -7.995], [-2.001, 7.075, -6.004], [2.001, 7.075, -6.004], [-4.002, 5.66, -6.004], [0.0, 5.66, -6.004], [0.0, 9.905, -4.002], [0.0, 4.245, -4.002], [-2.001, 8.49, -4.002], [-2.001, 2.83, -4.002], [-2.001, 7.075, -2.001], [2.001, 7.075, -2.001], [0.0, 0.0, -2.001], [0.0, 5.66, -2.001], [0.0, 9.905, 0.0], [0.0, 4.245, 0.0], [2.001, 2.83, 0.0], [-2.001, 2.83, 0.0], [-2.001, 7.075, 2.001], [2.001, 7.075, 2.001], [-4.002, 5.66, 2.001], [0.0, 5.66, 2.001], [0.0, 9.905, 4.002], [0.0, 4.245, 4.002], [2.001, 2.83, 4.002], [-2.001, 2.83, 4.002], [-2.001, 7.075, 6.004], [2.001, 7.075, 6.004], [-4.002, 5.66, 6.004], [0.0, 5.66, 6.004], [-0.008, 9.915, 8.009], [-0.007, 4.256, 8.013], [1.994, 8.494, 7.985], [-2.009, 8.494, 7.985], [-0.015, 11.309, 10.042], [-0.013, 5.649, 10.051], [1.987, 7.064, 9.987], [-2.016, 7.062, 9.987], [-2.019, 3.219, 11.518], [1.98, 3.212, 11.523], [-0.018, 4.341, 12.131], [-0.023, 10.002, 12.118], [-2.164, 8.201, 15.695], [1.841, 6.329, 15.692], [-2.158, 4.433, 15.722], [-0.505, 2.545, 16.689], [-0.504, 6.321, 16.687], [-0.511, 10.094, 16.683], [1.127, 4.433, 17.497], [-2.873, 6.316, 17.502], [1.13, 8.209, 17.503], [-1.246, 8.207, 18.39], [2.756, 6.319, 18.39], [-1.238, 4.433, 18.405], [0.356, 2.543, 19.126], [0.355, 10.093, 19.122], [0.356, 6.322, 19.125], [1.972, 4.432, 19.906], [-2.029, 6.32, 19.908], [1.975, 8.205, 19.91], [3.603, 6.319, 20.737], [-0.396, 4.432, 20.749], [-0.398, 8.206, 20.74], [1.211, 6.319, 21.543], [-2.792, 4.433, 21.54], [-2.79, 8.205, 21.544], [-1.179, 10.092, 22.324], [-1.178, 2.547, 22.325], [-1.179, 6.32, 22.326], [-3.55, 6.319, 23.124], [0.465, 4.432, 23.139], [0.459, 8.206, 23.127], [2.085, 6.318, 23.921], [-1.921, 4.434, 23.918], [-1.919, 8.207, 23.924], [-0.298, 6.315, 24.714], [-0.306, 10.089, 24.721], [-0.307, 2.548, 24.721], [1.328, 4.425, 25.541], [1.316, 8.204, 25.508], [-2.695, 6.318, 25.496], [2.928, 6.317, 26.305], [-1.064, 4.434, 26.314], [-1.053, 8.204, 26.311]]}}], "notes_on_the_results": {"notes": ["in cell 1 the two interfaces together are rich in the semiconductor's anions, as the search could choose among a face's endings and add atoms; a real contact with fewer to draw on could have another barrier", "the search could add or remove atoms at the chemical potentials given, as if from a reservoir, and the interface energy includes what that gained; had the two crystals been their only source, with pure elements left over, the same cells would give 1.73 J/m², or less if those elements reacted in turn"]}, "run_times": ["structure search with the learned potential PET-MAD, 6 runs (99 to 214 atoms): 565 to 1,494 s each on 16 vCPUs (AMD EPYC).", "r²SCAN relaxation in our DFT code (109 atoms): 98 s on 16 vCPUs (AMD EPYC).", "r²SCAN single point in our DFT code (109 atoms): 573 s on 16 vCPUs (AMD EPYC)."]}